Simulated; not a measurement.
{"formula": "AlSbO4", "space_group": "Cmmm", "property": "Seebeck coefficient against doping and temperature", "of": {"carriers": "electrons"}, "method": {"name": "Boltzmann equation at a constant relaxation time, on r²SCAN's bands with spin–orbit coupling", "program": "The DFT code and BoltzTraP2 26.3.1", "known_error": "In our only tests with gaps over 1 eV in r²SCAN, on three oxides and TiCoSb, whose gaps reach 2.2 eV, it fell short of all 14 measured coefficients, typically by a third."}, "notes": ["BoltzTraP2 interpolated the bands from 165 k-points that symmetry leaves distinct, and misses further points near the edges by about 1 meV.", "Each mass is that of one parabolic band with as many electrons and the same conductivity or Seebeck coefficient.", "The values without an axis are for grains of all orientations side by side.", "While one sign of carrier conducts, the coefficient depends on how the relaxation time changes with energy, and not on its length. The second set of values has scattering in proportion to the density of states, which in doped crystals missed measurements by more, nearly always falling short, and sometimes had the wrong sign.", "The highest power factor is sought among the dopings of 10¹⁷ to 10²¹ per cm³ that give the coefficient the carriers' own sign, and leave the Fermi level within 0.5 eV of the gap.", "Doping only moves the Fermi level in the static crystal's bands, which is crude at 10²¹ per cm³. Phonon drag and polarons are left out, and whether the crystal can be so doped or so heated isn't calculated.", "The remaining notes are on the crystal's structure and ground state.", "The gap in r²SCAN is typically 20 to 30% too narrow, by our tests."], "caution": "Some of these results are doubtful; see the notes after them.", "values": {"net_doping_per_cm3": [1e+18, 1e+19, 1e+20, 1e+21], "seebeck_coefficient_microvolt_per_K": {"300 K": [-347, -163, -46, null], "600 K": [-438, -245, -89, null], "900 K": [-492, -297, -125, null]}, "seebeck_coefficient_with_scattering_by_density_of_states_microvolt_per_K": {"300 K": [-297, -123, -25, null], "600 K": [-387, -197, -53, null], "900 K": [-438, -245, -81, null]}, "seebeck_coefficient_by_axis_microvolt_per_K": {"a": {"300 K": [-347, -164, -47, null], "600 K": [-438, -246, -90, null], "900 K": [-494, -298, -127, null]}, "b": {"300 K": [-346, -162, -44, null], "600 K": [-435, -242, -85, null], "900 K": [-488, -292, -120, null]}, "c": {"300 K": [-348, -164, -47, null], "600 K": [-438, -246, -90, null], "900 K": [-493, -298, -126, null]}}, "conductivity_over_relaxation_time_1e18_per_ohm_m_s": {"300 K": [0.087, 0.86, 7.8, null], "600 K": [0.084, 0.83, 7.7, null], "900 K": [0.081, 0.8, 7.5, null]}, "conductivity_over_relaxation_time_by_axis_1e18_per_ohm_m_s": {"a": {"300 K": [0.1, 0.99, 9.1, null], "600 K": [0.097, 0.96, 9.0, null], "900 K": [0.093, 0.93, 8.8, null]}, "b": {"300 K": [0.067, 0.66, 5.8, null], "600 K": [0.064, 0.63, 5.6, null], "900 K": [0.06, 0.6, 5.4, null]}, "c": {"300 K": [0.095, 0.94, 8.6, null], "600 K": [0.091, 0.91, 8.5, null], "900 K": [0.088, 0.88, 8.3, null]}}, "fermi_level_above_the_conduction_band_bottom_eV": {"300 K": [-0.04, 0.04, 0.23, null], "600 K": [-0.13, 0.0, 0.22, null], "900 K": [-0.25, -0.06, 0.2, null]}, "conductivity_mass_in_electron_masses": {"300 K": [0.32, 0.33, 0.36, null], "600 K": [0.34, 0.34, 0.37, null], "900 K": [0.35, 0.35, 0.38, null]}, "seebeck_mass_in_electron_masses": {"300 K": [0.32, 0.32, 0.33, null], "600 K": [0.32, 0.33, 0.34, null], "900 K": [0.33, 0.33, 0.34, null]}, "highest_power_factor_over_relaxation_time_1e10_W_per_m_K2_s": {"300 K": 2.4, "600 K": 6.5, "900 K": 12}, "doping_at_that_power_factor_per_cm3": {"300 K": 2e+19, "600 K": 4e+19, "900 K": 9e+19}, "seebeck_coefficient_at_that_power_factor_microvolt_per_K": {"300 K": -129, "600 K": -135, "900 K": -134}, "gap_of_these_bands_eV": 2.71}, "structure": {"cell": {"a": 6.287, "b": 6.453, "c": 3.016}, "sites": [["Al", "2a", 0, 0, 0], ["Sb", "2c", 0.5, 0, 0.5], ["O", "4h", 0.1895, 0, 0.5], ["O", "4i", 0, 0.2984, 0]], "relaxed_in": "r²SCAN", "starting_structure": "a calculated one from the Materials Project"}, "ground_state": {"method": "r²SCAN", "program": "dft", "energy_above_hull_meV_per_atom": 8, "magnetic_order": "none"}, "notes_on_the_results": {"notes": ["The bands have a gap of 2.71 eV, against a gap of 2.70 eV without spin–orbit coupling.", "Within 0.3 eV of their bottom, the conduction bands have minima at Γ (one valley).", "A null Seebeck coefficient at one doping is where the Fermi level would lie over 0.5 eV beyond the gap, which wasn't calculated.", "The remaining notes are on the crystal's structure and ground state.", "The crystal lies 8 meV per atom above another structure of this formula, one from OQMD in space group I4_1md."]}, "run_times": {"this_property": ["r²SCAN+SOC single point with band energies (6 atoms, 144 k-points, bands at 105 k-points): 11 s on 16 vCPUs (Intel Xeon).", "r²SCAN+SOC single point with band energies, 2 runs (6 atoms, 144 k-points): 10 s (bands at 29 k-points) and 12 s (bands at 55 k-points) on 4 vCPUs (AMD EPYC).", "BoltzTraP2, band interpolation and Boltzmann transport (6 atoms, 4 bands, 165 irreducible k-points): 7 s on 4 vCPUs (AMD EPYC).", "BoltzTraP2, band interpolation and search for valleys (6 atoms, 4 bands, 165 irreducible k-points): 4 s on 4 vCPUs (AMD EPYC).", "Together these used 5.1 vCPU-minutes."]}}